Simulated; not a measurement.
{"material": "amorphous SiO₂/largely crystalline HfO₂ with an oxide layer of 75% La and 25% B", "family": "dipole layers between amorphous silica and largely crystalline hafnia", "design": {"dopant": "B", "codopant": "La", "share": 75}, "added_cations_1e14_per_cm2": {"B": 1.81, "La": 5.44}, "method": "Learned potentials made this structure. NEP89 quenched the two films, and PET-MAD relaxed them, and then, with every mass set to 25 u, melted the middle of the stack at 5000 K, held it at 3200 K for 4.5 ps, cooled it to 1400 K in 9 ps and then to 100 K, and relaxed it. r²SCAN at 500 eV (PAW, Γ point, dipole correction) then relaxed it for up to 12 steps, towards 0.12 eV/Å. Atoms tagged 0 stayed where the potentials put them, and those tagged 2 moved as one body. The undoped stacks' and crystalline oxides' values were calculated beforehand in the DFT code, with the same PAW files. A threshold shift is the vacuum step of a blank, which is the same stack with a layer of HfO₂, less this stack's.", "check_against_measurements": "This method missed its check: for six elements, differences between mean shifts were 0.32 V off, where 0.25 was allowed and predicting no change gives 0.44. That supports a large change's direction, and not its size. The other quantities are unchecked.", "limits": "There is no silicon channel, gate metal or fixed charge, and the layer was put at the interface by hand. The potentials have no explicit long-range electrostatics. PET-MAD's energies favour large dipoles more than r²SCAN's do, so it probably exaggerates differences between layers. The slab's free faces can set its gap. The melt's height is fixed by an assumed volume for each oxide, which the added thickness mostly repeats.", "note": "This is one small glass. Its step scatters from glass to glass by 0.6 to 1.2 V, depending on the layer, so only the mean of many is a prediction. A state's shares are as the DFT code divides it among the atoms, and another division would give other shares.", "zero_of_the_shifts": "The blank only adds HfO₂ to HfO₂, which should shift nothing, yet its vacuum step lies 0.26 ± 0.05 V from that of the stack with no layer, for an unknown cause. So the zero of these shifts is unsure by about that much, and those from the blank were mostly more negative than the measured ones.", "threshold_shift_of_all_cells_V": {"mean": -0.609, "standard_error": 0.068, "cells": 127, "mean_from_the_stack_with_no_layer": -0.345}, "r2SCAN": {"vacuum_step_hafnia_less_silica_eV": -0.054, "slab_gap_eV": 3.769, "highest_filled_state_shares": {"Si": 0.0, "O": 0.95, "Hf": 0.05, "La": 0.0, "B": 0.0}, "lowest_empty_state_shares": {"Si": 0.04, "O": 0.23, "Hf": 0.04, "La": 0.68, "B": 0.01}, "threshold_shift_V": -1.551, "largest_force_left_eV_per_angstrom": 0.105, "dopants": {"B": {"effective_coordination_number": 2.91, "oxygen_bond_angstrom": 1.367, "share_of_its_oxygens_on_Si": 0.33, "share_of_its_oxygens_on_Hf": 0.5}, "La": {"effective_coordination_number": 4.96, "oxygen_bond_angstrom": 2.409, "share_of_its_oxygens_on_Si": 0.44, "share_of_its_oxygens_on_Hf": 0.67}}, "Si_O_Si_bridges": 42, "oxygens_on_one_Si": 13, "O_O_bonds": 0}, "structure_from_the_learned_potentials": {"cell_angstrom": [10.5, 10.5, 29.0], "elements": "Si Si O O Si O O Si O Si Si Si O O O O Si Si O O O O Si O O O O O Si O Si O O O O O Si O Si O Si O O O O O O O O O Si O Si Si Si Si O Si O O O O O Si Si O O O O O O Si O Hf O Hf O O O O O O O O O Hf O Hf Hf O O O O O O Hf Hf O Hf Hf O O O O O O Hf Hf O Hf Hf Hf O O Hf O Hf O O Hf O Hf O O Hf Hf O Hf O O O O O O Hf O O O O Hf O Hf O O La O O O O La O La O O La B B La La O O O O O", "tags": "01100001000110100010110101011010010101101011100000010111000111101101010122212111112121121221121211112112222111212221222222221211222111221122111111111111111111111111", "positions_angstrom": [[4.136, 7.156, 6.241], [8.689, 9.35, 12.922], [7.618, 2.615, 10.981], [8.192, 3.64, 8.559], [0.783, 10.255, 5.893], [3.46, 0.611, 8.925], [5.888, 6.121, 8.459], [4.321, 6.3, 11.573], [10.328, 5.417, 7.838], [1.398, 2.364, 6.386], [1.23, 7.497, 5.812], [6.981, 6.688, 13.397], [9.238, 9.468, 11.386], [1.045, 3.868, 5.962], [2.545, 2.872, 9.83], [9.166, 0.664, 8.758], [3.33, 0.616, 7.317], [4.938, 7.411, 8.856], [5.57, 6.388, 12.591], [4.761, 0.127, 6.778], [6.646, 6.634, 14.987], [6.462, 2.113, 15.92], [5.347, 4.935, 7.437], [2.965, 2.604, 18.544], [4.253, 4.158, 8.346], [7.515, 8.187, 13.01], [7.31, 9.97, 6.994], [1.254, 6.257, 9.841], [10.481, 9.163, 10.404], [4.71, 5.647, 6.122], [8.716, 3.374, 10.104], [0.608, 2.029, 7.767], [0.932, 1.259, 5.257], [0.731, 0.032, 9.858], [3.703, 7.352, 7.8], [4.169, 4.81, 10.971], [5.804, 9.42, 7.062], [4.782, 2.372, 10.375], [9.552, 5.005, 12.406], [8.168, 1.87, 6.612], [0.05, 1.37, 9.148], [9.794, 10.191, 6.489], [9.832, 9.022, 14.02], [7.995, 0.279, 13.227], [2.799, 6.599, 12.162], [0.265, 6.257, 5.368], [1.03, 7.616, 7.441], [5.348, 8.243, 5.994], [2.071, 10.156, 6.911], [5.714, 8.797, 8.566], [7.937, 3.423, 6.986], [10.153, 2.562, 10.14], [8.584, 0.428, 7.236], [3.352, 1.421, 10.345], [3.936, 3.69, 9.831], [1.358, 6.81, 11.362], [6.418, 3.913, 6.809], [10.377, 4.962, 6.275], [2.784, 7.264, 5.384], [4.51, 7.377, 10.395], [1.134, 8.422, 11.319], [9.121, 4.78, 10.846], [10.189, 3.763, 13.205], [0.256, 6.779, 8.606], [4.984, 9.582, 16.039], [8.212, 5.659, 13.116], [2.973, 2.084, 6.688], [9.936, 8.008, 9.346], [0.846, 8.879, 5.042], [0.249, 6.171, 12.358], [8.918, 4.305, 6.031], [5.02, 1.905, 15.12], [3.53, 0.282, 23.894], [10.15, 7.28, 22.431], [6.016, 2.03, 22.131], [8.662, 8.879, 19.896], [6.014, 5.529, 22.138], [3.608, 2.415, 15.783], [6.579, 9.325, 16.185], [8.684, 0.175, 16.363], [1.028, 0.622, 18.489], [4.71, 10.192, 17.543], [0.765, 9.028, 22.138], [4.71, 7.123, 20.322], [0.763, 5.53, 22.144], [9.236, 5.568, 19.712], [10.061, 7.316, 20.358], [2.237, 2.031, 23.523], [1.987, 1.666, 16.941], [8.779, 3.779, 23.899], [8.74, 2.035, 21.935], [8.444, 1.922, 18.316], [9.739, 0.154, 20.32], [3.492, 2.037, 21.939], [2.694, 8.429, 18.884], [10.15, 3.78, 22.428], [4.476, 2.175, 19.639], [0.636, 7.867, 16.328], [10.424, 4.632, 16.897], [10.092, 1.884, 19.371], [6.015, 9.029, 22.135], [0.447, 2.914, 17.669], [4.74, 4.125, 20.192], [3.491, 9.028, 21.942], [3.528, 3.779, 23.897], [8.737, 5.529, 21.942], [2.236, 5.528, 23.527], [4.562, 8.931, 19.279], [4.155, 8.256, 15.614], [7.022, 0.485, 17.535], [2.236, 9.028, 23.526], [1.154, 9.156, 17.858], [8.779, 0.282, 23.889], [8.777, 7.28, 23.901], [7.485, 9.028, 23.523], [0.584, 5.526, 18.59], [10.153, 0.28, 22.422], [6.338, 3.778, 23.948], [3.487, 5.529, 21.941], [7.487, 2.031, 23.519], [3.527, 7.279, 23.896], [4.903, 0.28, 22.424], [6.34, 0.282, 23.949], [1.087, 3.778, 23.955], [6.048, 5.864, 19.38], [7.485, 5.528, 23.526], [5.869, 4.97, 17.442], [7.378, 3.625, 17.568], [1.09, 0.281, 23.949], [1.087, 7.282, 23.958], [6.337, 7.28, 23.951], [8.745, 5.519, 17.653], [4.655, 0.234, 20.247], [7.015, 9.711, 19.056], [4.899, 3.779, 22.423], [8.739, 9.026, 21.94], [7.603, 7.027, 19.761], [5.426, 7.42, 17.99], [0.765, 2.031, 22.135], [4.9, 7.278, 22.425], [7.47, 4.383, 19.487], [5.041, 6.448, 16.264], [9.664, 8.858, 18.188], [5.986, 2.146, 18.393], [2.578, 5.451, 19.646], [8.806, 3.63, 16.07], [10.154, 3.736, 20.276], [5.026, 2.48, 13.602], [2.402, 1.505, 11.829], [6.214, 1.264, 12.002], [3.69, 5.453, 14.982], [9.179, 1.754, 14.793], [0.99, 2.084, 15.168], [1.991, 10.189, 16.324], [1.809, 8.512, 14.518], [3.029, 0.324, 12.279], [2.754, 5.353, 15.986], [2.185, 3.269, 13.748], [8.73, 8.299, 16.122], [1.495, 4.925, 15.617], [4.854, 0.269, 14.941], [2.684, 10.149, 13.338], [3.167, 5.74, 17.231], [4.051, 0.112, 11.34]]}, "structure_after_r2SCAN": {"cell_angstrom": [10.5, 10.5, 29.0], "elements": "Si Si O O Si O O Si O Si Si Si O O O O Si Si O O O O Si O O O O O Si O Si O O O O O Si O Si O Si O O O O O O O O O Si O Si Si Si Si O Si O O O O O Si Si O O O O O O Si O Hf O Hf O O O O O O O O O Hf O Hf Hf O O O O O O Hf Hf O Hf Hf O O O O O O Hf Hf O Hf Hf Hf O O Hf O Hf O O Hf O Hf O O Hf Hf O Hf O O O O O O Hf O O O O Hf O Hf O O La O O O O La O La O O La B B La La O O O O O", "tags": "01100001000110100010110101011010010101101011100000010111000111101101010122212111112121121221121211112112222111212221222222221211222111221122111111111111111111111111", "positions_angstrom": [[4.136, 7.156, 6.241], [8.591, 9.309, 12.817], [7.604, 2.625, 10.976], [8.192, 3.64, 8.559], [0.783, 10.255, 5.893], [3.46, 0.611, 8.925], [5.888, 6.121, 8.459], [4.258, 6.295, 11.554], [10.328, 5.417, 7.838], [1.398, 2.364, 6.386], [1.23, 7.497, 5.812], [6.924, 6.667, 13.322], [9.181, 9.472, 11.301], [1.045, 3.868, 5.962], [2.489, 2.859, 9.77], [9.166, 0.664, 8.758], [3.33, 0.616, 7.317], [4.938, 7.411, 8.856], [5.517, 6.312, 12.546], [4.761, 0.127, 6.778], [6.596, 6.642, 14.906], [6.324, 2.067, 15.798], [5.347, 4.935, 7.437], [2.898, 2.326, 18.35], [4.253, 4.158, 8.346], [7.413, 8.152, 12.846], [7.31, 9.97, 6.994], [1.26, 6.26, 9.823], [10.452, 9.168, 10.367], [4.71, 5.647, 6.122], [8.702, 3.381, 10.103], [0.608, 2.029, 7.767], [0.932, 1.259, 5.257], [0.726, 0.032, 9.834], [3.703, 7.352, 7.8], [4.036, 4.823, 10.937], [5.804, 9.42, 7.062], [4.719, 2.389, 10.366], [9.513, 5.02, 12.36], [8.168, 1.87, 6.612], [0.045, 1.38, 9.152], [9.794, 10.191, 6.489], [9.714, 8.938, 13.913], [7.897, 0.234, 13.13], [2.754, 6.636, 12.146], [0.265, 6.257, 5.368], [1.03, 7.616, 7.441], [5.348, 8.243, 5.994], [2.071, 10.156, 6.911], [5.714, 8.797, 8.566], [7.937, 3.423, 6.986], [10.135, 2.565, 10.138], [8.584, 0.428, 7.236], [3.302, 1.421, 10.338], [3.866, 3.688, 9.811], [1.322, 6.826, 11.341], [6.418, 3.913, 6.809], [10.377, 4.962, 6.275], [2.784, 7.264, 5.384], [4.495, 7.378, 10.386], [1.092, 8.43, 11.289], [9.097, 4.809, 10.794], [10.134, 3.765, 13.129], [0.256, 6.779, 8.606], [4.863, 9.559, 15.833], [8.17, 5.655, 13.064], [2.973, 2.084, 6.688], [9.918, 8.002, 9.312], [0.846, 8.879, 5.042], [0.211, 6.187, 12.326], [8.918, 4.305, 6.031], [4.89, 1.882, 15.001], [3.332, 0.315, 23.754], [9.952, 7.313, 22.291], [5.818, 2.063, 21.991], [8.46, 8.879, 19.76], [5.816, 5.562, 21.998], [3.473, 2.352, 15.653], [6.453, 9.331, 16.021], [8.563, 0.174, 16.224], [0.82, 0.533, 18.332], [4.529, 10.156, 17.331], [0.566, 9.061, 21.998], [4.59, 7.209, 20.177], [0.564, 5.564, 22.004], [9.07, 5.578, 19.586], [9.923, 7.35, 20.211], [2.039, 2.064, 23.383], [1.851, 1.55, 16.821], [8.58, 3.812, 23.759], [8.541, 2.068, 21.795], [8.323, 1.912, 18.169], [9.534, 0.159, 20.174], [3.294, 2.07, 21.799], [2.565, 8.378, 18.773], [9.951, 3.813, 22.288], [4.366, 2.221, 19.516], [0.465, 7.787, 16.232], [10.335, 4.605, 16.814], [9.954, 1.88, 19.238], [5.816, 9.062, 21.996], [0.368, 2.886, 17.572], [4.554, 4.212, 20.006], [3.292, 9.061, 21.802], [3.33, 3.812, 23.757], [8.538, 5.562, 21.802], [2.038, 5.562, 23.388], [4.508, 9.004, 19.104], [4.064, 8.223, 15.383], [6.899, 0.501, 17.376], [2.038, 9.061, 23.386], [0.983, 9.089, 17.744], [8.58, 0.315, 23.749], [8.579, 7.313, 23.761], [7.287, 9.061, 23.384], [0.44, 5.535, 18.493], [9.955, 0.313, 22.282], [6.139, 3.812, 23.809], [3.289, 5.562, 21.801], [7.289, 2.064, 23.379], [3.329, 7.312, 23.756], [4.704, 0.313, 22.284], [6.141, 0.315, 23.809], [0.889, 3.811, 23.815], [5.867, 5.835, 19.239], [7.287, 5.561, 23.386], [5.748, 4.95, 17.273], [7.261, 3.629, 17.449], [0.892, 0.314, 23.809], [0.889, 7.315, 23.818], [6.139, 7.313, 23.811], [8.616, 5.486, 17.534], [4.521, 0.265, 20.104], [6.782, 9.67, 18.885], [4.701, 3.812, 22.284], [8.541, 9.059, 21.801], [7.437, 7.021, 19.621], [5.273, 7.398, 17.833], [0.567, 2.065, 21.996], [4.702, 7.311, 22.285], [7.302, 4.391, 19.354], [4.921, 6.424, 16.127], [9.475, 8.847, 18.061], [5.876, 2.139, 18.272], [2.365, 6.016, 19.582], [8.714, 3.607, 15.962], [9.918, 3.737, 20.134], [4.899, 2.532, 13.51], [2.315, 1.504, 11.77], [6.137, 1.288, 11.995], [3.573, 5.366, 14.855], [9.113, 1.756, 14.676], [0.896, 2.036, 15.038], [1.851, 10.067, 16.212], [1.661, 8.432, 14.418], [2.913, 0.313, 12.248], [2.626, 5.361, 15.861], [2.14, 3.278, 13.704], [8.576, 8.253, 16.012], [1.365, 4.932, 15.503], [4.754, 0.256, 14.732], [2.502, 10.132, 13.27], [3.025, 5.832, 17.076], [3.978, 0.123, 11.342]]}, "run_times": ["melt and quench of 2 cells with the learned potential PET-MAD, 64 runs (164 atoms): 2,073 to 5,187 s each on 4 vCPUs (AMD EPYC, Intel Xeon).", "r²SCAN relaxation, 127 runs (164 atoms): 141 to 1,256 s each on 16 vCPUs (AMD EPYC, Intel Xeon).", "HSE06 single point, 4 runs (164 atoms): 614 to 1,033 s each on 16 vCPUs (Intel Xeon)."]}